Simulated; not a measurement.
{"series": "Ions by the loss of X from Hf(SiH3)X3, in the gas", "what_changes": "the ligand X", "about": "These values are gathered from the members' own records, and the series may have further members that aren't given here. A pair of members is compared in the methods that have both. The methods disagree on it if two put it in opposite orders, each by more than any stated margin, and it's otherwise too close to tell if one is within that margin. Signs are counted likewise. A percentage is null where the mean size is within the margin. Agreement between methods doesn't show that they're right.", "quantities": [{"quantity": "the threshold at 0 K of dissociative attachment, with the electron on what is lost, in eV", "methods_and_checks": ["A threshold is the least energy that an electron has to bring for the parts at rest, with no barrier or resonance calculated, and a negative one means that the step gives out energy. Single points in PySCF, in a triple-zeta basis with diffuse functions (quadruple zeta for CCSD(T)), on ωB97X-D3(BJ) structures, with a shared spin–orbit shift and, unless the value is vertical, zero-point energy. A member may never have been made. Each ion has the lowest form that any start reached. Other isomers weren't searched for, and may lie lower. Thresholds of attachment aren't checked against measurements."], "members": [{"member": "e⁻ + Hf(SiH3)Cl3 → Hf(SiH3)Cl2 + Cl⁻ (X = Cl)", "ωB97M-V": 1.85, "PBE0-D3(BJ)": 1.87, "r²SCAN-D4": 1.9, "B2GP-PLYP-D3(BJ)": 1.96, "CCSD(T)": 1.89}, {"member": "e⁻ + Hf(SiH3)(NMe2)3 → Hf(SiH3)(NMe2)2 + NMe2⁻ (X = NMe2, dimethylamido)", "ωB97M-V": 3.96, "PBE0-D3(BJ)": 3.83, "r²SCAN-D4": 3.74, "B2GP-PLYP-D3(BJ)": 4.05}, {"member": "e⁻ + Hf(SiH3)(OMe)3 → Hf(SiH3)(OMe)2 + OCH3⁻ (X = OMe, methoxo)", "ωB97M-V": 3.96, "PBE0-D3(BJ)": 3.87, "r²SCAN-D4": 3.85, "B2GP-PLYP-D3(BJ)": 4.04}], "agreement": {"margin": 0.05, "all methods": {"on_each_member's_sign": {"agree": 3, "disagree": 0}, "on_each_pair's_order": {"agree": 2, "disagree": 0, "too_close_to_tell": 1}}, "PBE0-D3(BJ) against ωB97M-V": {"on_each_member's_sign": {"agree": 3, "disagree": 0}, "on_each_pair's_order": {"agree": 2, "disagree": 0, "too_close_to_tell": 1}, "mean_difference": -0.0667, "mean_absolute_difference_as_percent_of_the_mean_size": 2.5, "mean_absolute_difference_in_changes_between_members_as_percent_of_their_mean_size": 7.1}, "r²SCAN-D4 against ωB97M-V": {"on_each_member's_sign": {"agree": 3, "disagree": 0}, "on_each_pair's_order": {"agree": 2, "disagree": 0, "too_close_to_tell": 1}, "mean_difference": -0.0933, "mean_absolute_difference_as_percent_of_the_mean_size": 3.9, "mean_absolute_difference_in_changes_between_members_as_percent_of_their_mean_size": 12.8}, "B2GP-PLYP-D3(BJ) against ωB97M-V": {"on_each_member's_sign": {"agree": 3, "disagree": 0}, "on_each_pair's_order": {"agree": 2, "disagree": 0, "too_close_to_tell": 1}, "mean_difference": 0.0933, "mean_absolute_difference_as_percent_of_the_mean_size": 2.9, "mean_absolute_difference_in_changes_between_members_as_percent_of_their_mean_size": 1.4}}}, {"quantity": "the threshold at 0 K of dissociative ionisation, in eV", "methods_and_checks": ["A threshold is the least energy that an electron has to bring for the parts at rest, with no barrier or resonance calculated, and a negative one means that the step gives out energy. Single points in PySCF, in a triple-zeta basis with diffuse functions (quadruple zeta for CCSD(T)), on ωB97X-D3(BJ) structures, with a shared spin–orbit shift and, unless the value is vertical, zero-point energy. A member may never have been made. Each ion has the lowest form that any start reached. Other isomers weren't searched for, and may lie lower. The check that follows covers only the members that are marked as within it. On 16 measured thresholds of dissociative ionisation (of halomethanes, three hydrides and three carbonyls), ωB97M-V is off by a mean of 0.25 eV (2.1%), which passes the limit of 3% that was set beforehand, as do its trends."], "members": [{"member": "e⁻ + Hf(SiH3)Cl3 → Hf(SiH3)Cl2⁺ + Cl + 2 e⁻ (X = Cl)", "ωB97M-V": 12.76, "PBE0-D3(BJ)": 12.67, "r²SCAN-D4": 12.78, "B2GP-PLYP-D3(BJ)": 12.73, "CCSD(T)": 12.76}, {"member": "e⁻ + Hf(SiH3)(NMe2)3 → Hf(SiH3)(NMe2)2⁺ + NMe2 + 2 e⁻ (X = NMe2, dimethylamido)", "ωB97M-V": 10.13, "PBE0-D3(BJ)": 9.93, "r²SCAN-D4": 9.89, "B2GP-PLYP-D3(BJ)": 10.13}, {"member": "e⁻ + Hf(SiH3)(OMe)3 → Hf(SiH3)(OMe)2⁺ + OCH3 + 2 e⁻ (X = OMe, methoxo)", "ωB97M-V": 11.47, "PBE0-D3(BJ)": 11.27, "r²SCAN-D4": 11.29, "B2GP-PLYP-D3(BJ)": 11.51}], "agreement": {"margin": 0.05, "all methods": {"on_each_member's_sign": {"agree": 3, "disagree": 0}, "on_each_pair's_order": {"agree": 3, "disagree": 0}}, "PBE0-D3(BJ) against ωB97M-V": {"on_each_member's_sign": {"agree": 3, "disagree": 0}, "on_each_pair's_order": {"agree": 3, "disagree": 0}, "mean_difference": -0.163, "mean_absolute_difference_as_percent_of_the_mean_size": 1.4, "mean_absolute_difference_in_changes_between_members_as_percent_of_their_mean_size": 4.2}, "r²SCAN-D4 against ωB97M-V": {"on_each_member's_sign": {"agree": 3, "disagree": 0}, "on_each_pair's_order": {"agree": 3, "disagree": 0}, "mean_difference": -0.133, "mean_absolute_difference_as_percent_of_the_mean_size": 1.3, "mean_absolute_difference_in_changes_between_members_as_percent_of_their_mean_size": 9.9}, "B2GP-PLYP-D3(BJ) against ωB97M-V": {"on_each_member's_sign": {"agree": 3, "disagree": 0}, "on_each_pair's_order": {"agree": 3, "disagree": 0}, "mean_difference": 0.00333, "mean_absolute_difference_as_percent_of_the_mean_size": 0.2, "mean_absolute_difference_in_changes_between_members_as_percent_of_their_mean_size": 2.7}}}, {"quantity": "the threshold at 0 K of dissociative attachment, with the electron on what remains, in eV", "methods_and_checks": ["A threshold is the least energy that an electron has to bring for the parts at rest, with no barrier or resonance calculated, and a negative one means that the step gives out energy. Single points in PySCF, in a triple-zeta basis with diffuse functions (quadruple zeta for CCSD(T)), on ωB97X-D3(BJ) structures, with a shared spin–orbit shift and, unless the value is vertical, zero-point energy. A member may never have been made. Each ion has the lowest form that any start reached. Other isomers weren't searched for, and may lie lower. Thresholds of attachment aren't checked against measurements."], "members": [{"member": "e⁻ + Hf(SiH3)Cl3 → Hf(SiH3)Cl2⁻ + Cl (X = Cl)", "note": "The singlet of Hf(SiH3)Cl2⁻ lies too close to its triplet to be sure of its spin.", "ωB97M-V": 4.1, "PBE0-D3(BJ)": 3.99, "r²SCAN-D4": 4.05, "B2GP-PLYP-D3(BJ)": 4.2, "CCSD(T)": 4.07}, {"member": "e⁻ + Hf(SiH3)(NMe2)3 → Hf(SiH3)(NMe2)2⁻ + NMe2 (X = NMe2, dimethylamido)", "note": "The triplet of Hf(SiH3)(NMe2)2⁻ lies too close to its singlet to be sure of its spin. In ωB97M-V, Hf(SiH3)(NMe2)2⁻ is a mixture of spins (⟨S²⟩ is 0.30, against 0.00 for a pure singlet), and no energy is corrected for that.", "ωB97M-V": 4.06, "PBE0-D3(BJ)": 3.85, "r²SCAN-D4": 3.72, "B2GP-PLYP-D3(BJ)": 4.19}, {"member": "e⁻ + Hf(SiH3)(OMe)3 → Hf(SiH3)(OMe)2⁻ + OCH3 (X = OMe, methoxo)", "ωB97M-V": 4.86, "PBE0-D3(BJ)": 4.74, "r²SCAN-D4": 4.79, "B2GP-PLYP-D3(BJ)": 4.95}], "agreement": {"margin": 0.05, "all methods": {"on_each_member's_sign": {"agree": 3, "disagree": 0}, "on_each_pair's_order": {"agree": 2, "disagree": 0, "too_close_to_tell": 1}}, "PBE0-D3(BJ) against ωB97M-V": {"on_each_member's_sign": {"agree": 3, "disagree": 0}, "on_each_pair's_order": {"agree": 2, "disagree": 0, "too_close_to_tell": 1}, "mean_difference": -0.147, "mean_absolute_difference_as_percent_of_the_mean_size": 3.4, "mean_absolute_difference_in_changes_between_members_as_percent_of_their_mean_size": 12.5}, "r²SCAN-D4 against ωB97M-V": {"on_each_member's_sign": {"agree": 3, "disagree": 0}, "on_each_pair's_order": {"agree": 2, "disagree": 0, "too_close_to_tell": 1}, "mean_difference": -0.153, "mean_absolute_difference_as_percent_of_the_mean_size": 3.5, "mean_absolute_difference_in_changes_between_members_as_percent_of_their_mean_size": 36.2}, "B2GP-PLYP-D3(BJ) against ωB97M-V": {"on_each_member's_sign": {"agree": 3, "disagree": 0}, "on_each_pair's_order": {"agree": 2, "disagree": 0, "too_close_to_tell": 1}, "mean_difference": 0.107, "mean_absolute_difference_as_percent_of_the_mean_size": 2.5, "mean_absolute_difference_in_changes_between_members_as_percent_of_their_mean_size": 5.0}}}]}